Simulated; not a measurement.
{"formula": "SrHgCd", "space_group": "P-6m2", "property": "electric field gradients and quadrupole couplings", "method": {"name": "r²SCAN", "program": "dft", "known_error": "These runs use's own PAW data, which differ from the ground state's."}, "notes": ["The gradients are for atoms at rest. Vzz is the tensor's principal value of largest size. A coupling is the size of eQVzz/h, for the isotope's tabulated quadrupole moment Q (Stone, IAEA, INDC(NDS)-0833, 2021).", "Spin–orbit coupling is left out, which can move the gradients at and beside Hg. In our tests it moved some heavy elements' by next to nothing, and Bi's in Bi₂Se₃ by over half.", "We haven't compared a gradient at Hg with measurement, so the known error doesn't cover it."], "caution": "Some of these results are doubtful; see the notes after them.", "values": {"sites": {"Sr": {"Vzz_1e21_V_per_m2": -0.9, "asymmetry": 0.0, "isotope": "87Sr", "quadrupole_coupling_size_MHz": 6.63, "highest_NQR_line_MHz": 1.1}, "Hg": {"Vzz_1e21_V_per_m2": 39.4, "asymmetry": 0.0, "Vzz_axis": "along c", "isotope": "201Hg", "quadrupole_coupling_size_MHz": 369, "highest_NQR_line_MHz": 184}, "Cd": {"Vzz_1e21_V_per_m2": 14.8, "asymmetry": 0.0}}}, "structure": {"cell": {"a": 5.01, "c": 4.002}, "sites": [["Sr", "1a", 0, 0, 0], ["Hg", "1d", "1/3", "2/3", 0.5], ["Cd", "1f", "2/3", "1/3", 0.5]], "relaxed_in": "r²SCAN", "starting_structure": "a calculated one from the Alexandria database"}, "ground_state": {"method": "r²SCAN", "program": "dft", "energy_above_hull_meV_per_atom": 8, "magnetic_order": "none"}, "notes_on_the_results": {"notes": ["At Sr and Cd, a coarser mesh of k-points may change the gradient by up to a quarter, or by 0.04 × 10²¹ V/m² where it is small.", "The remaining notes are on the crystal's structure and ground state.", "The crystal lies 8 meV per atom above another structure of this formula, one built by analogy with a form of SrAuCd, in space group Pnma."]}, "run_times": {"this_property": ["r²SCAN single point with electric field gradients (3 atoms, 13,552 k-points): 1.8 min on 4 vCPUs (Intel Xeon).", "r²SCAN single point with electric field gradients on a coarser k-mesh as a check (3 atoms, 5,120 k-points): 41 s on 4 vCPUs (Intel Xeon).", "Together these used 10 vCPU-minutes."]}}